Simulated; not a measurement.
{"formula": "Ta4GeC2P", "space_group": "P-6m2", "property": "orbital make-up of the electronic states", "method": {"name": "r²SCAN, with Löwdin's projections of the states", "program": "our DFT code", "known_error": "In our tests on 61 crystals, our DFT code and VASP agreed within 0.05 eV on a centre and 1 point on a share nine times in ten, but another choice of orbitals often changes a share by 10 to 60% of itself, and typically moves a centre by 0.1 eV, or by 0.3 for an early metal's d and 0.7 for a metal's p."}, "notes": ["Our DFT code projects the states on free atoms' orbitals, made orthogonal by Löwdin's method, and our own script averages over energy, so counts and shares are approximate.", "A shell's centre is the mean energy of the middle 80% of its filled states, over all its element's atoms, and its marks are the means around their 10% and 90% points. Its count includes its share of the bonds, so a formally empty shell has one too.", "Energies are from the Fermi level, and states are counted down to −17 eV. A shell may have gaps between its marks, so its centre is a mean and needn't be a level. Weight in a distant band can pull a mark far out, and the centre too.", "Densities of states are of both spins, and are converged to about 5%, except beside narrow peaks and in dips. Those at the Fermi level are averaged over about 0.1 eV, so beside a steep edge they take in its tail.", "The rest of the states lies in shells that aren't named, such as most elements' outer s, or in no orbital, as between the atoms. Most metals' empty p shells aren't projected on, so their neighbours' counts and shares take in part of that weight.", "These states are calculated without spin–orbit coupling, which would split Ta 5d."], "values": {"filled_shells": {"Ta 5d": {"electrons_per_atom": 3.9, "centre_eV": -4.08, "lower_mark_eV": null, "upper_mark_eV": -0.9}, "Ge 4s": {"electrons_per_atom": 1.3, "centre_eV": -9.33, "lower_mark_eV": -10.9, "upper_mark_eV": -5.5}, "Ge 4p": {"electrons_per_atom": 2.9, "centre_eV": -3.45, "lower_mark_eV": -7.2, "upper_mark_eV": -0.8}, "C 2p": {"electrons_per_atom": 3.3, "centre_eV": -5.28, "lower_mark_eV": -7.2, "upper_mark_eV": -3.4}, "P 3p": {"electrons_per_atom": 3.7, "centre_eV": -4.71, "lower_mark_eV": -7.3, "upper_mark_eV": -2.2}}, "states_at_the_fermi_level_per_eV_per_atom": 0.25, "mean_states_per_eV_per_atom_in_ranges_from_the_fermi_level": {"−1.5 to 0 eV": 0.3, "−0.3 to 0 eV": 0.24, "0 to 0.3 eV": 0.29, "0 to 1.5 eV": 0.38}, "shares_at_the_fermi_level_percent": {"Ta 5d": 76, "Ge 4p": 8, "C 2p": 7, "P 3p": 4, "Ge 4s": 1, "the rest": 4}, "states_at_the_fermi_level_per_eV_per_atom_of_its_element": {"Ta 5d": 0.39, "Ge 4s": 0.017, "Ge 4p": 0.16, "C 2p": 0.072, "P 3p": 0.086}}, "structure": {"cell": {"a": 3.286, "c": 11.808}, "sites": [["Ta", "2g", 0, 0, 0.3545], ["Ta", "2h", "1/3", "2/3", 0.1605], ["Ge", "1a", 0, 0, 0], ["C", "2i", "2/3", "1/3", 0.2553], ["P", "1d", "1/3", "2/3", 0.5]], "relaxed_in": "r²SCAN", "starting_structure": "a calculated one from the Open Quantum Materials Database"}, "ground_state": {"method": "r²SCAN", "program": "our DFT code", "energy_above_hull_meV_per_atom": 14, "magnetic_order": "none"}, "notes_on_the_results": {"notes": ["Part of Ta 5d lies far down, among the s bands, which pull its lower mark down to −9.6 eV, so that isn't given as a value.", "Within 1.5 eV of the Fermi level the density of states, per eV and atom and averaged over about 0.1 eV, is highest (0.63) at the upper end of that range. Within 1.5 eV of the Fermi level it is lowest (0.18) at the lower end of that range."]}, "run_times": {"this_property": ["Our DFT code, r²SCAN single point with density of states (8 atoms, 432 k-points, 3,174-point k-mesh for the density of states): 52 s on 4 vCPUs (AMD EPYC)."]}}